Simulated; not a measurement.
{"formula": "VNiRuGa", "space_group": "F-43m", "property": "plasma frequency and Fermi velocity", "method": {"name": "r²SCAN", "program": "The DFT code and BoltzTraP2 26.3.1", "known_error": "In our tests on 28 metals, its plasma frequencies missed the measured ones by 13% in the median and were mostly too high, most of all in the magnets Fe and FeSn, at 1.7 and 2.6 times the measured."}, "notes": ["BoltzTraP2 interpolated the bands from 145 irreducible k-points. The sums over the Fermi surface are at 300 K, without spin–orbit coupling. The plasma frequency is Drude's, unscreened. All electrons are taken to have one mean free path λ, which isn't calculated. Correlations that make electrons heavier are left out.", "These are the figures of the magnetic order that is given, and can change much with that order.", "The remaining notes are on the crystal's structure and ground state.", "r²SCAN can give a metal moments that are too large, or that the real one lacks, and can choose the wrong order."], "values": {"plasma_frequency_eV": 1.53, "rms_fermi_velocity_1e5_m_per_s": 2.86, "resistivity_times_mean_free_path_1e-16_ohm_m2": 68.6, "spin_polarisation_of_current_percent": 100}, "structure": {"cell": {"a": 5.898}, "sites": [["V", "4a", 0, 0, 0], ["Ni", "4c", 0.25, 0.25, 0.25], ["Ru", "4d", 0.75, 0.75, 0.75], ["Ga", "4b", 0.5, 0.5, 0.5]], "relaxed_in": "r²SCAN", "starting_structure": "a calculated one from the Open Quantum Materials Database"}, "ground_state": {"method": "r²SCAN", "program": "dft", "energy_above_hull_meV_per_atom": 52, "magnetic_order": "ferromagnetic"}, "notes_on_the_results": {"notes": ["The mean plasma frequency is 1.53 eV for the majority spin and 0.06 eV for the minority spin, which add in squares. In these sums the two spins have 0.14 and 0.00 states per eV and atom. With one relaxation time, the current's spin polarisation is 100%, in favour of the majority spin."]}, "run_times": {"this_property": ["r²SCAN single point with band energies, 3 runs (4 atoms, 16×16×16 k-mesh, spin-polarised): from 26 s (bands at 56 k-points) to 62 s (bands at 320 k-points) on 4 vCPUs (Intel Xeon), summing to 1.9 min.", "BoltzTraP2, band interpolation and Boltzmann transport, 2 runs (4 atoms, 8 bands): 5 s (145 irreducible k-points) and 6 s (56 irreducible k-points) on 4 vCPUs (AMD EPYC).", "Together these used 8.5 vCPU-minutes."]}}